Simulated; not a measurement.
{"formula": "Nb2CoPt5", "space_group": "Amm2", "property": "plasma frequency and Fermi velocity", "method": {"name": "r²SCAN", "program": "The DFT code and BoltzTraP2 26.3.1", "known_error": "In our tests on 28 metals, its plasma frequencies missed the measured ones by 13% in the median and were mostly too high, most of all in the magnets Fe and FeSn, at 1.7 and 2.6 times the measured."}, "notes": ["BoltzTraP2 interpolated the bands from 991 irreducible k-points. The sums over the Fermi surface are at 300 K, without spin–orbit coupling. The plasma frequency is Drude's, unscreened. All electrons are taken to have one mean free path λ, which isn't calculated. Correlations that make electrons heavier are left out.", "These are the figures of the magnetic order that is given, and can change much with that order.", "The remaining notes are on the crystal's structure and ground state.", "r²SCAN puts the magnetic metals Cr, Fe and Co too low in energy beside many of their compounds, so one that has been made can seem unstable, most of all where that element is among its competing phases.", "r²SCAN can give a metal moments that are too large, or that the real one lacks, and can choose the wrong order."], "structure": {"cell": {"a": 4.586, "b": 5.526, "c": 9.615}, "sites": [["Nb", "2a", 0, 0, 0], ["Nb", "2b", 0.5, 0, 0.3341], ["Co", "2a", 0, 0, 0.5076], ["Pt", "2b", 0.5, 0, 0.8357], ["Pt", "4d", 0, 0.2437, 0.2542], ["Pt", "4e", 0.5, 0.2438, 0.5791]], "relaxed_in": "r²SCAN", "starting_structure": "a calculated one from the Open Quantum Materials Database"}, "values": {"plasma_frequency_eV": 2.21, "rms_fermi_velocity_1e5_m_per_s": 2.71, "resistivity_times_mean_free_path_1e-16_ohm_m2": 30.6, "lowest_plasma_frequency_eV": 1.82, "highest_plasma_frequency_eV": 2.68, "resistivity_times_mean_free_path_along_best_axis_1e-16_ohm_m2": 21.4, "resistivity_times_mean_free_path_along_worst_axis_1e-16_ohm_m2": 40.3}, "ground_state": {"method": "r²SCAN", "program": "dft", "energy_above_hull_meV_per_atom": 33, "magnetic_order": "antiferromagnetic"}, "notes_on_the_results": {"notes": ["The plasma frequency is 2.68 eV along b, 2.02 along c and 1.82 along a, with a root mean square of 2.21. On their own k-mesh, these sums have 0.38 states per eV and atom at the Fermi level.", "The resistivity times λ is 21.4 × 10⁻¹⁶ Ω m² along b, 37.7 along c and 40.3 along a, with a harmonic mean of 30.6."]}, "run_times": {"this_property": ["r²SCAN single point with band energies, 9 runs (16 atoms, 360 k-points, spin-polarised): from 57 s (bands at 59 k-points) to 3.8 min (bands at 320 k-points) on 16 vCPUs (AMD EPYC), summing to 20 min.", "BoltzTraP2, band interpolation and Boltzmann transport, 4 runs (16 atoms, 20 bands): from 3 s (59 irreducible k-points) to 7 s (991 irreducible k-points) on 4 vCPUs (AMD EPYC), summing to 19 s.", "Together these used 5.3 vCPU-hours."]}}